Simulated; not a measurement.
{"formula": "Ca6Si2O", "space_group": "Fm-3m", "property": "band gap", "method": {"name": "HSE06, without phonons or spin–orbit coupling, but for the values that name the coupling", "program": "dft"}, "notes": ["HSE06's band edges were sought on its k-mesh, at points where the ground state's bands lie at or near their edges, and where its own levels pointed to a narrower gap. So a place that symmetry doesn't fix is usually taken from those bands, and is only rough.", "Coordinates of k are in the reciprocal axes of the conventional cell."], "structure": {"cell": {"a": 9.538}, "sites": [["Ca", "24e", 0.2462, 0, 0], ["Si", "8c", 0.25, 0.25, 0.25], ["O", "4a", 0, 0, 0]], "relaxed_in": "r²SCAN", "starting_structure": "a calculated one from the Alexandria database"}, "values": {"band_gap_eV": 0.73, "gap_type": "indirect", "valence_top_at": "near k = (0.15, 0.15, 0.15)", "conduction_bottom_at": "Γ", "least_direct_gap_eV": 0.8, "least_direct_gap_at": "Γ", "band_gap_with_spin_orbit_eV": 0.73}, "ground_state": {"method": "r²SCAN", "program": "dft", "energy_above_hull_meV_per_atom": 89, "band_gap_eV": 0.46, "magnetic_order": "none"}, "notes_on_the_results": {"notes": ["At their nearest, the two edges' k-points lie 0.17 Å⁻¹ apart.", "Spin–orbit coupling doesn't change the gap in r²SCAN on this structure, and so is taken not to change HSE06's.", "The remaining notes are on the crystal's structure and ground state.", "Another structure of this formula, one from Alexandria in space group P2_1/c, lies 22 meV per atom below the crystal."], "on_the_method": {"known_error": "In our tests on 27 semiconductors to which it gave under 1 eV, HSE06 missed the measured gap by 0.2 eV on average."}}, "run_times": {"this_property": ["HSE06 single point with band energies (9 atoms, 4×4×4 k-mesh, bands at 1 k-point): 13 s on 16 vCPUs (AMD EPYC).", "r²SCAN+SOC single point with band energies (9 atoms, 4×4×4 k-mesh, with a search for the band edges over many further k-points): 7 s on 16 vCPUs (AMD EPYC).", "Together these used 5.3 vCPU-minutes.", "Of these, the runs added for a study of the band edges with spin–orbit coupling (methods run: r²SCAN+SOC) used 1.9 vCPU-minutes.", "A calculation may also rest on runs that weren't added for it."]}}